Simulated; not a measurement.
{"formula": "SrCN2", "space_group": "R-3m", "property": "spin–orbit splittings at the band edges", "method": {"name": "r²SCAN with spin–orbit coupling", "program": "dft", "known_error": "In our tests on 11 semiconductors with no atom heavier than tellurium, r²SCAN's split-off energies were typically 5% under the measured ones (in Carrier and Wei, arXiv:cond-mat/0403409), while its gaps are usually too narrow, and its spin splittings have had only one test against measurement (Sakano et al., arXiv:1205.3005)."}, "notes": ["The bands, and so the gap, were made self-consistent with spin–orbit coupling, with no atom moved.", "The crystal has an inversion, which with time reversal keeps every level twofold, so no band's spins are split.", "Coordinates of k are in the reciprocal axes of the conventional cell.", "The remaining notes are on the crystal's structure and ground state.", "The gap in r²SCAN is typically 20 to 30% too narrow, by our tests."], "structure": {"cell": {"a": 3.972, "c": 15.096}, "sites": [["Sr", "3a", 0, 0, 0], ["C", "3b", 0, 0, 0.5], ["N", "6c", 0, 0, 0.4185]], "relaxed_in": "r²SCAN", "starting_structure": "a measured one from the Crystallography Open Database"}, "values": {"r²SCAN_gap_without_the_coupling_eV": 3.55, "r²SCAN_gap_with_the_coupling_eV": 3.53, "valence_top_at": "zone-boundary point k = (0, 0, 1.5)", "conduction_bottom_at": "Γ", "valence_spin_splitting_meV": 0, "valence_spin_splitting_coefficient_α_eV_Å": 0, "conduction_spin_splitting_meV": 0, "conduction_spin_splitting_coefficient_α_eV_Å": 0}, "ground_state": {"method": "r²SCAN", "program": "dft", "energy_above_hull_meV_per_atom": 0, "magnetic_order": "none"}, "notes_on_the_results": {"notes": ["Without the coupling, neither edge is a threefold level that lies clear of the other bands, so no split-off energy is given."]}, "run_times": {"this_property": ["r²SCAN+SOC single point with band energies (4 atoms, 196 k-points, with a search for the band edges): 28 s on 4 vCPUs (Intel Xeon)."]}}